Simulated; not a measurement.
{"formula": "KLiAgF6", "space_group": "C2", "property": "effective masses", "method": {"name": "r²SCAN without spin–orbit coupling or phonons, as the bare bands' conductivity masses, averaged over each edge's carriers at 300 K", "program": "The DFT code and BoltzTraP2 26.3.1"}, "notes": ["A carrier's mass is the harmonic mean over directions.", "The distance to the next band is the least at one k-point, among the states within 0.1 eV of the edge.", "A density-of-states mass is that of one band with both spins which would hold as many carriers.", "The moments are held in their order, which a real crystal may have lost at 300 K. Another order, even of nearly the same energy, can halve or double a heavy mass.", "Values are capped at 50 mₑ. A heavier mass is only rough, and the interpolation's noise can make it far too light.", "Coordinates of k are in the reciprocal axes of the conventional cell.", "The remaining notes are on the crystal's structure and ground state.", "r²SCAN can choose the wrong magnetic order, or give one to a crystal that really has none."], "caution": "Some of these results are doubtful; see the notes after them.", "structure": {"cell": {"a": 5.372, "b": 8.92, "c": 5.827, "beta": 91.2}, "sites": [["K", "2a", 0, 0, 0], ["Li", "2b", 0, 0.6796, 0.5], ["Ag", "2b", 0, 0.3361, 0.5], ["F", "4c", 0.137, 0.496, 0.6846], ["F", "4c", 0.1707, 0.1869, 0.6842], ["F", "4c", 0.1821, 0.8152, 0.7002]], "relaxed_in": "r²SCAN", "starting_structure": "a calculated one from the Alexandria database"}, "values": {"electron_mass_mₑ": 31, "electron_masses_by_direction_mₑ": {"at 2° from [101]": 22, "along b": 25, "at 2° from [10−1]": "over 50"}, "electron_density_of_states_mass_mₑ": 13, "effective_density_of_conduction_states_at_300_K_per_cm3": 1.2e+21, "conduction_bottom_at": "zone-boundary point k = (0, 1, 0.5)", "distance_to_the_next_conduction_band_of_its_spin_eV": "over 5", "distance_to_the_conduction_bottom_of_the_other_spin_eV": 0.29, "hole_mass_mₑ": 21, "hole_masses_by_direction_mₑ": {"at 3° from a": 9.5, "along b": 33, "at 3° from the normal to the ab plane": "over 50"}, "hole_density_of_states_mass_mₑ": 11, "effective_density_of_valence_states_at_300_K_per_cm3": 9.6e+20, "valence_top_at": "Γ", "distance_to_the_next_valence_band_of_its_spin_eV": 1.1, "distance_to_the_valence_top_of_the_other_spin_eV": 0.98}, "ground_state": {"method": "r²SCAN", "program": "dft", "energy_above_hull_meV_per_atom": 37, "magnetic_order": "ferromagnetic", "kind_of_order_is_decided_in_this_method": false}, "notes_on_the_results": {"notes": ["Electrons, whose edge lies at the zone-boundary point k = (0, 1, 0.5): 21.7 mₑ at 2° from [101], 25.3 along b and 89 at 2° from [10−1], with a harmonic mean of 31.0. Their density-of-states mass, that of one band with both spins which would hold as many carriers as all their valleys do, is 13.0 mₑ. At the edge's own wavevector, the next band of its spin lies 8.95 eV higher. Among the states within 0.1 eV of the edge, that vertical distance falls to about 6.02 eV. The other spin's edge lies about 0.29 eV higher.", "Holes, whose edge lies at Γ: 9.49 mₑ at 3° from a, 33.4 along b and 110 at 3° from the normal to the ab plane, with a harmonic mean of 20.8. Their density-of-states mass, that of one band with both spins which would hold as many carriers as all their valleys do, is 11.4 mₑ. At the edge's own wavevector, the next band of its spin lies 1.30 eV lower. Among the states within 0.1 eV of the edge, that vertical distance falls to about 1.10 eV. The other spin's edge lies about 0.98 eV lower.", "The gap of these bands, 0.72 eV, is well under HSE06's, 2.20, so their edges may be other states than the real ones, or have other shapes.", "The remaining notes are on the crystal's structure and ground state.", "The magnetic order is undecided, since the lowest states are too close to rank with confidence.", "The gap depends on the order: in r²SCAN and on the same k-points, another state, with opposed spins and no net moment, has a gap that is 0.06 eV wider.", "Without a U, the gap in r²SCAN of a compound with moments on an open d shell can be several times too narrow."], "on_the_method": {"known_error": "We have no test on magnets or on bands as narrow as its electrons' and holes', whose masses depend strongly on the functional, and whose real carriers often hop as small polarons."}}, "run_times": {"this_property": ["r²SCAN single point with band energies, 5 runs (9 atoms, 300 k-points, spin-polarised): from 16 s (bands at 1 k-point) to 48 s (bands at 320 k-points) on 16 vCPUs (Intel Xeon), summing to 2.5 min.", "BoltzTraP2, band interpolation and Boltzmann transport (9 atoms, 4 bands, 139 irreducible k-points): 4 s on 4 vCPUs (AMD EPYC).", "Together these used 40 vCPU-minutes."]}}